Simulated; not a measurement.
{"formula": "Zr3RuO", "space_group": "Cmcm", "property": "dilute substitutional solute", "of": {"solute": "Al"}, "method": {"name": "r²SCAN supercell, relaxed in a fixed cell and corrected for its strain", "program": "dft", "known_error": "In pure non-magnetic metals, plain r²SCAN missed 22 measured heats of solution by 0.13 eV on average and up to 0.5, 32 changes of volume by 0.6 Å³ and up to 3.8, with transition metals' the worst, and 18 bindings with a vacancy by 0.07 eV and up to 0.2, and all three heats at saturation were 0.3 to 0.7 eV too high; no compound was checked."}, "notes": ["One atom of Al took the place of one of Ru or Zr or O in a supercell of 60 atoms that repeats every 9.9 Å, and the atoms were relaxed in the fixed cell. Each of four unlike sites was calculated.", "An element's sites are numbered in the order in which the structure lists them."], "structure": {"cell": {"a": 3.296, "b": 11.431, "c": 8.915}, "sites": [["Zr", "4c", 0, 0.0573, 0.25], ["Zr", "8f", 0, 0.3645, 0.0596], ["Ru", "4c", 0, 0.7464, 0.25], ["O", "4a", 0, 0, 0]], "relaxed_in": "r²SCAN", "starting_structure": "a calculated one from the Open Quantum Materials Database"}, "values": {"replaces": "Ru", "heat_of_solution_from_its_element_eV": -0.77, "chemical_potential_of_the_replaced_atom_for_that_heat_from_its_element_eV": -1.31, "heat_of_solution_at_saturation_eV": 0.25, "change_of_volume_Å3_per_solute_atom": 2.1}, "ground_state": {"method": "r²SCAN", "program": "dft", "energy_above_hull_meV_per_atom": 50, "magnetic_order": "none"}, "notes_on_the_results": {"notes": ["Its heat of solution on Ru is −0.77 eV, counted from fcc Al (space group Fm-3m), so dissolving it gives off heat. By these energies the host lies above a mixture of other phases, and so can't grow in equilibrium. The conditions that those would set stand in for its growth, and of them the one that favours the solute most is taken, with a chemical potential, counted from the element at 0 K, of −1.31 eV for Ru, in equilibrium with solid Zr₂O from OQMD, solid ZrRu from the Materials Project and solid Zr₃O from the Materials Project. The heat would be 0.45 eV on Zr2, 0.68 eV on Zr1 and 2.40 eV on O, in the growth that favours each. So those differences needn't be site preferences. The Al prefers the site of Ru to that of Zr2 by 1.24 eV where the host is grown poorest in Ru or O, and the site of Ru to that of Zr2 by 1.20 eV where it is poorest in Zr. At saturation the heat on Ru is 0.25 eV, with chemical potentials, counted from the elements at 0 K, of −1.00 eV for Al and −1.29 eV for Ru, in equilibrium with solid Zr₂O from OQMD, solid ZrRu from the Materials Project, solid Zr₄Al₃ from the Materials Project and solid ZrO (structure by analogy). That heat depends on how stable solid Zr₂O and solid ZrO really are, for which only a predicted structure was used. The higher the heat at saturation, the less dissolves. The host lies 50 meV per atom above its competing phases of other formulas, and is taken as level with them for the chemical potentials, which is a convention: setting them by the host and some of those phases could move a heat by many times that much.", "With the Al on Ru, relaxing moves the nearest atoms: 8 Zr by between 0.06 Å inwards and 0.11 Å outwards. The Al ends 0.10 Å off the site, and as nearest neighbours has 8 Zr at 2.76 to 2.93 Å and 2 Ru at 3.30 Å. By the cell's stress and the host's bulk modulus, each atom of Al would swell the crystal by 2.1 Å³, or 13% of a mean atom's volume. This state has no moments, and no run started with one on the solute.", "On Zr2 the Al would change the volume by −2.3 Å³, and has 3 Ru at 2.53 to 2.84 Å, 2 O at 2.84 Å and 2 Zr at 2.95 Å. On Zr1 it would change the volume by −2.6 Å³, and has 2 O at 2.55 Å and 2 Ru at 2.59 Å. On O it would change the volume by +19.5 Å³, and has 6 Zr at 2.57 to 2.61 Å.", "No site between the atoms was calculated. Each cell was relaxed again after the Al had been pushed 0.3 Å off its place, so that no symmetry could hold it. That gained no more than 0.02 eV. A lower form may still have been missed. Zero-point motion and the entropy of vibrations are left out."]}, "run_times": {"this_property": ["Choice of a supercell: 3 s on 16 vCPUs (AMD EPYC).", "r²SCAN single point (10 atoms, 864 k-points): 19 s on 4 vCPUs (AMD EPYC 9R45).", "r²SCAN single point, 10 runs: from 13 s (10 atoms, 864 k-points) to 2.6 min (60 atoms, 144 k-points) on 16 vCPUs (AMD EPYC), summing to 13 min.", "r²SCAN relaxation in a fixed cell, 12 runs (60 atoms, 16 k-points): from 31 s (6 steps) to 83 s (7 steps) on 16 vCPUs (AMD EPYC), summing to 9.4 min.", "Together these used 6.0 vCPU-hours.", "Its runs, timed or not, include those on the perfect crystal, but not any shared ones behind its elements' energies and its competing phases."]}}